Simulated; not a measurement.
{"formula": "Zr2RhPt9", "space_group": "P4/mmm", "property": "orbital make-up of the electronic states", "method": {"name": "r²SCAN, with Löwdin's projections of the states", "program": "our DFT code", "known_error": "In our tests on 61 crystals, our DFT code and VASP agreed within 0.05 eV on a centre and 1 point on a share nine times in ten, but another choice of orbitals often changes a share by 10 to 60% of itself, and typically moves a centre by 0.1 eV, or by 0.3 for an early metal's d and 0.7 for a metal's p."}, "notes": ["Our DFT code projects the states on free atoms' orbitals, made orthogonal by Löwdin's method, and our own script averages over energy, so counts and shares are approximate.", "A shell's centre is the mean energy of the middle 80% of its filled states, over all its element's atoms, and its marks are the means around their 10% and 90% points. Its count includes its share of the bonds, so a formally empty shell has one too.", "Energies are from the Fermi level, and states are counted down to −12 eV, or −17 for Zr 4d. A shell may have gaps between its marks, so its centre is a mean and needn't be a level. Weight in a distant band can pull a mark far out, and the centre too.", "Densities of states are of both spins, and are converged to about 5%, except beside narrow peaks and in dips. Those at the Fermi level are averaged over about 0.1 eV, so beside a steep edge they take in its tail.", "The rest of the states lies in shells that aren't named, such as most elements' outer s, or in no orbital, as between the atoms. Most metals' empty p shells aren't projected on, so their neighbours' counts and shares take in part of that weight.", "These states are calculated without spin–orbit coupling, which would split Pt 5d.", "The remaining notes are on the crystal's structure and ground state.", "The magnetic orders were compared without spin–orbit coupling, which is strong on Rh, and can change which is lowest.", "r²SCAN can give a metal moments that are too large, or that the real one lacks, and can choose the wrong order."], "values": {"filled_shells": {"Zr 4d": {"electrons_per_atom": 2.9, "centre_eV": -3.86, "lower_mark_eV": -6.4, "upper_mark_eV": -1.1}, "Rh 4d": {"electrons_per_atom": 8.2, "centre_eV": -2.34, "lower_mark_eV": -5.4, "upper_mark_eV": -0.3}, "Pt 5d": {"electrons_per_atom": 8.9, "centre_eV": -3.61, "lower_mark_eV": -5.9, "upper_mark_eV": -1.1}}, "states_at_the_fermi_level_per_eV_per_atom": 0.73, "mean_states_per_eV_per_atom_in_ranges_from_the_fermi_level": {"−1.5 to 0 eV": 0.88, "−0.3 to 0 eV": 0.94, "0 to 0.3 eV": 0.67, "0 to 1.5 eV": 0.41}, "shares_at_the_fermi_level_percent": {"Pt 5d": 62, "Rh 4d": 24, "Zr 4d": 6, "the rest": 8}, "states_at_the_fermi_level_per_eV_per_atom_of_its_element": {"Zr 4d": 0.25, "Rh 4d": 2.05, "Pt 5d": 0.6}}, "structure": {"cell": {"a": 3.987, "c": 11.986}, "sites": [["Zr", "2g", 0, 0, 0.328], ["Rh", "1a", 0, 0, 0], ["Pt", "1c", 0.5, 0.5, 0], ["Pt", "2e", 0, 0.5, 0.5], ["Pt", "2h", 0.5, 0.5, 0.3325], ["Pt", "4i", 0, 0.5, 0.165]], "relaxed_in": "r²SCAN", "starting_structure": "a calculated one from the Alexandria database"}, "ground_state": {"method": "r²SCAN", "program": "our DFT code", "energy_above_hull_meV_per_atom": 45, "magnetic_order": "antiferromagnetic"}, "notes_on_the_results": {"notes": ["Within 1.5 eV of the Fermi level the density of states, per eV and atom and averaged over about 0.1 eV, is highest (1.15) at the lower end of that range. Within 1.5 eV of the Fermi level it is lowest (0.15) at +1.10 eV."]}, "run_times": {"this_property": ["Our DFT code, r²SCAN single point with density of states (24 atoms, 225 k-points, 1,377-point k-mesh for the density of states, spin-polarised): 3.0 min on 16 vCPUs (AMD EPYC)."]}}